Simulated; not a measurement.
{"formula": "TlPu3O9", "space_group": "P-1", "property": "Bader charges", "method": {"name": "r²SCAN+U (U = 1 eV on Pu), with Bader's analysis of the density", "program": "our DFT code", "known_error": "In our tests on over 100 crystals, our DFT code's and VASP's mean charges of an element differed by 0.01 e in the median, and by about 0.3 e at most, in perchlorates, where our DFT code's match a calculation with all the electrons."}, "notes": ["Sites are numbered by element in the order of the structure's list, and are given only where an element's atoms differ by 0.05 e or more.", "A Bader charge is not an oxidation state: in a salt it's usually smaller, and in an alloy it also counts how the atoms share the space.", "Our own script averages the atoms' charges, and gives any maximum of the density on a bond between two like atoms of a non-metal or metalloid to those atoms.", "The values leave out spin–orbit coupling.", "The remaining notes are on the crystal's structure and ground state.", "With spin–orbit coupling a gap in r²SCAN+U is usually too narrow, so it needn't be nearer the real one than the gap without.", "r²SCAN+U can choose the wrong magnetic order, or give one to a crystal that really has none.", "With a U, an order of the f orbitals can distort a crystal far more than it really does."], "caution": "The crystal's structure or ground state is in some doubt; see the notes after the results.", "values": {"mean_charges_e": {"Tl": 0.84, "Pu": 2.69, "O": -0.99}, "charges_of_unlike_sites_e": {"Pu1": 2.73, "Pu2": 2.62, "Pu3": 2.62, "Pu4": 2.74, "Pu5": 2.73, "Pu6": 2.72, "O1": -0.94, "O2": -0.99, "O3": -1.04, "O4": -0.97, "O5": -1.01, "O6": -1.07, "O7": -0.96, "O8": -0.95, "O9": -0.99}, "mean_basin_volumes_Å3": {"Tl": 34.6, "Pu": 14.9, "O": 15.9}}, "structure": {"cell": {"a": 7.954, "b": 7.968, "c": 8.075, "alpha": 86.31, "beta": 88.03, "gamma": 60.6}, "sites": [["Tl", "2i", 0.4469, 0.6019, 0.2634], ["Pu", "1a", 0, 0, 0], ["Pu", "1b", 0, 0, 0.5], ["Pu", "1c", 0, 0.5, 0], ["Pu", "1d", 0.5, 0, 0], ["Pu", "1f", 0.5, 0, 0.5], ["Pu", "1g", 0, 0.5, 0.5], ["O", "2i", 0.0427, 0.0411, 0.7786], ["O", "2i", 0.0702, 0.5077, 0.2735], ["O", "2i", 0.0816, 0.694, 0.5393], ["O", "2i", 0.085, 0.6755, 0.9482], ["O", "2i", 0.2663, 0.9117, 0.4602], ["O", "2i", 0.2846, 0.9017, 0.0577], ["O", "2i", 0.311, 0.25, 0.9344], ["O", "2i", 0.3236, 0.2523, 0.5535], ["O", "2i", 0.476, 0.0784, 0.2517]], "relaxed_in": "r²SCAN+U (U = 1 eV on Pu)", "starting_structure": "a calculated one from the Alexandria database"}, "ground_state": {"method": "r²SCAN+U", "program": "our DFT code", "energy_above_hull_meV_per_atom": 196, "magnetic_order": "ferromagnetic"}, "notes_on_the_results": {"notes": ["The remaining notes are on the crystal's structure and ground state.", "The crystal's relaxation began in space group P6/mmm with 13 atoms in the primitive cell, and didn't keep that symmetry.", "The ground state's moments on plutonium are the spins alone, without the orbital moments that spin–orbit coupling brings. The real moments on plutonium, and their order, may be quite different, or they may vanish."]}, "run_times": {"this_property": ["Our DFT code, r²SCAN+U single point with Bader charges (26 atoms, 120 k-points, spin-polarised): 3.2 min on 16 vCPUs (AMD EPYC)."]}}